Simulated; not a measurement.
{"formula": "YVO3", "space_group": "Pnma", "property": "Raman spectrum", "method": {"name": "harmonic modes at Γ, from force constants by displacements in r²SCAN+U", "program": "The DFT code, with our own scripts for the modes and their symmetries", "known_error": "In our tests on 11 magnets with a gap, ten of them with a U, half of 62 measured Raman lines were met within 1.2%, and nine in ten within 3.8%."}, "notes": ["Only a few kinds of bond are examined in naming a mode's motion, so it may also stretch others.", "Scattering by magnons is left out.", "The remaining notes are on the crystal's structure and ground state.", "In our tests on oxides, the gap in r²SCAN with a U missed measured ones by 0.5 eV on average, and was about as often too wide as too narrow.", "r²SCAN+U can choose the wrong magnetic order, or give one to a crystal that really has none."], "structure": {"cell": {"a": 5.683, "b": 7.534, "c": 5.273}, "sites": [["Y", "4c", 0.0711, 0.25, 0.4808], ["V", "4a", 0, 0, 0], ["O", "4c", 0.4559, 0.25, 0.6141], ["O", "8d", 0.189, 0.5567, 0.695]], "relaxed_in": "r²SCAN+U (U = 1 eV on V)", "starting_structure": "a measured one from the Crystallography Open Database"}, "values": {"lines_allowed_by_symmetry": 24, "strongest_line_cm-1": null, "strongest_line_percent_of_area": null, "strongest_line_efficiency_1e-9_per_cm_per_sr": null, "total_efficiency_1e-9_per_cm_per_sr": null, "lines": [{"frequency_cm-1": 146, "symmetry": "B2g", "kinetic_energy_and_motion": "Y 95%"}, {"frequency_cm-1": 153, "symmetry": "Ag", "kinetic_energy_and_motion": "Y 95%"}, {"frequency_cm-1": 161, "symmetry": "B3g", "kinetic_energy_and_motion": "Y 92%"}, {"frequency_cm-1": 176, "symmetry": "Ag", "kinetic_energy_and_motion": "Y 80%, O 20%"}, {"frequency_cm-1": 183, "symmetry": "B1g", "kinetic_energy_and_motion": "Y 73%, O 27%"}, {"frequency_cm-1": 218, "symmetry": "B2g", "kinetic_energy_and_motion": "Y 94%"}, {"frequency_cm-1": 268, "symmetry": "B1g", "kinetic_energy_and_motion": "O 85%"}, {"frequency_cm-1": 286, "symmetry": "Ag", "kinetic_energy_and_motion": "O 81%, Y 19%"}, {"frequency_cm-1": 318, "symmetry": "B2g", "kinetic_energy_and_motion": "O 93%"}, {"frequency_cm-1": 325, "symmetry": "B3g", "kinetic_energy_and_motion": "O 92%"}, {"frequency_cm-1": 341, "symmetry": "Ag", "kinetic_energy_and_motion": "O 99%"}, {"frequency_cm-1": 363, "symmetry": "B2g", "kinetic_energy_and_motion": "O 97%"}, {"frequency_cm-1": 389, "symmetry": "B1g", "kinetic_energy_and_motion": "O 91%"}, {"frequency_cm-1": 424, "symmetry": "Ag", "kinetic_energy_and_motion": "O 96%"}, {"frequency_cm-1": 462, "symmetry": "B3g", "kinetic_energy_and_motion": "O 99%"}, {"frequency_cm-1": 492, "symmetry": "Ag", "kinetic_energy_and_motion": "O 100%"}, {"frequency_cm-1": 496, "symmetry": "B2g", "kinetic_energy_and_motion": "O 99%"}, {"frequency_cm-1": 522, "symmetry": "B3g", "kinetic_energy_and_motion": "O 100%; stretches V–O"}, {"frequency_cm-1": 526, "symmetry": "B1g", "kinetic_energy_and_motion": "O 99%; stretches V–O"}, {"frequency_cm-1": 540, "symmetry": "B2g", "kinetic_energy_and_motion": "O 100%"}, {"frequency_cm-1": 542, "symmetry": "Ag", "kinetic_energy_and_motion": "O 100%; stretches V–O"}, {"frequency_cm-1": 633, "symmetry": "B2g", "kinetic_energy_and_motion": "O 100%; stretches V–O"}, {"frequency_cm-1": 661, "symmetry": "B3g", "kinetic_energy_and_motion": "O 100%; stretches V–O"}, {"frequency_cm-1": 663, "symmetry": "B1g", "kinetic_energy_and_motion": "O 97%; stretches V–O"}], "optical_modes_by_where_symmetry_allows_them": {"Raman": "7Ag + 5B1g + 7B2g + 5B3g", "infrared": "9B1u + 7B2u + 9B3u", "neither Raman nor infrared": "8Au"}}, "ground_state": {"method": "r²SCAN+U", "program": "dft", "energy_above_hull_meV_per_atom": 0, "magnetic_order": "ferromagnetic"}, "notes_on_the_results": {"notes": ["The lines' areas aren't calculated. The DFT code gives a magnet's only in a GGA, and in PBEsol without a U this one has no gap, or almost none.", "A separate calculation of its harmonic spectrum, by frozen waves, found no imaginary mode at its own wavevectors."]}, "run_times": {"this_property": ["r²SCAN+U finite-difference Γ-point phonons with their ground state (20 atoms, 96 k-points, spin-polarised): 11 min on 16 vCPUs (AMD EPYC).", "PBEsol single point (20 atoms, 54 k-points, spin-polarised): 15 s on 4 vCPUs (AMD EPYC).", "Together these used 3.0 vCPU-hours."]}}